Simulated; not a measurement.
{"fragment": "CH3C(CH3)NH", "formula": "C3H7N", "face": "Mo₃Si(110)", "about": "Part of a network of reactions for the thermal atomic layer deposition of Mo3Si on itself. The slab was cut from the crystal at rev-vdW-DF2's lattice (a = 4.891 Å), and is 6.7 Å thick, with its lowest 44% of atoms held and Si outermost. In rev-vdW-DF2 it had the lowest surface energy of 15 endings of 5 low-index faces that aren't polar, each in its smallest cell, at chemical potentials midway between those of the film's equilibria with its two neighbouring solids. In rev-vdW-DF2's tests of this slab with Cl, CO and an adatom, a finer k-mesh than the energies' moved an energy of adsorption by up to 0.008 eV (0.5%), a wider cell (where the site was the same) by 0.005 eV (0.3%), and more held layers by 0.05 eV (3.1%), where the percentages are of those energies' mean size.", "method": "Plane-wave PAW DFT. rev-vdW-DF2 made the structures and vibrations, from starts that learned potentials proposed, and r²SCAN+rVV10, optB88-vdW and RPBE are single points on those structures. optB88-vdW is close kin to rev-vdW-DF2, so their agreement shows little, and RPBE has no dispersion, so it binds large fragments too weakly. A star marks what is adsorbed. Each fragment is alone in its cell on a clean face, where a film that grows is crowded and rough. Energies are electronic, with no zero-point energy unless they say so. The slab is Mo48Si24, with its lowest 32 atoms held, in a cell of 1.35 nm² by 25 Å, with a dipole correction. Its k-mesh is 2×2 shifted for structures and 3×3 shifted for energies, which are extrapolated from a Gaussian smearing of 0.2 eV. Each energy had a search for lower electronic states. rev-vdW-DF2's also tested for a magnet, and the other methods have spin only where it found one. Free molecules and solids were relaxed in rev-vdW-DF2 too, in cells and meshes of their own, and each method has one cutoff for them and the slab. Atoms count as bonded within 1.22 times the sum of their covalent radii plus 0.1 Å, and hollows of different stacking aren't told apart. Wavenumbers are with the slab held still, so by the reduced mass the stretch of a bond to one of its atoms is too low, by up to about half where that atom is much the lighter.", "search": "The learned potential PET-MAD relaxed 112 starts, which were made by docking it at random sites. It then tried 64 changes to the lowest. Another learned potential relaxed 144 more starts. DFT relaxed 5 of the proposed structures.", "known_errors": ["Against 9 binding energies of H, O and small molecules on Ru, Rh and Ir, derived from measurements, the mean absolute error was 0.33 eV (29% of the mean size) in rev-vdW-DF2, 0.49 (43%) in r²SCAN+rVV10, 0.33 (29%) in optB88-vdW and 0.29 (25%) in RPBE. In rev-vdW-DF2, all of them were too strong. RPBE's error is mostly that of NH₃ and two alkanes, which it binds too weakly or not at all. In rev-vdW-DF2, 7 differences between them of over 0.2 eV (0.61 on average) were 25% off, and 100% had the right sign. So rev-vdW-DF2 missed our pass mark (0.2 eV and 25%, with differences under 50% off and 85% right in sign). Trends between faces are barely tested. No measured case had a halogen, a precursor or a large ligand, or was on Mo or a compound.", "A random 75 early fragments were searched again, about three times as hard and from another seed. In rev-vdW-DF2 that found a state over 0.1 eV lower (3% of a mean formation energy) in 6 of them, by at most 0.8 eV. The larger ones among them had had about 50 to 65 starts on PET-MAD, where later ones have 112."], "adsorption_energy_eV": {"reaction": "CH3C(CH3)NH(g) → CH3C(CH3)NH*", "rev-vdW-DF2": -1.39, "r²SCAN+rVV10": -1.44, "optB88-vdW": -1.38, "RPBE": -0.27, "range": "1.17 eV, 104% of their mean size (0.06 eV without RPBE)", "signs": "agree"}, "formation_energy_eV": {"reaction": "3 CH4(g) + NH3(g) → CH3C(CH3)NH* + 4 H2(g)", "rev-vdW-DF2": 1.73, "r²SCAN+rVV10": 2.09, "optB88-vdW": 1.7, "RPBE": 3.2, "range": "1.50 eV, 69% of their mean size (0.39 eV without RPBE)", "signs": "agree"}, "desorption": {"about": "Whole, by detailed balance with an ideal gas, assuming that every collision sticks with no barrier, on 15 sites a nm². It may react sooner. The adsorbate's atoms vibrate harmonically on a rigid slab, with imaginary modes and those under 50 cm⁻¹ raised to that, which understates the entropy of what is loosely bound.", "°C": [200, 300, 400], "rev-vdW-DF2_zero_point_change_on_adsorbing_eV": 0.05, "free_energy_of_adsorption_at_10_Pa_eV": {"rev-vdW-DF2": [0.05, 0.34, 0.63], "r²SCAN+rVV10": [0.01, 0.3, 0.59], "optB88-vdW": [0.06, 0.35, 0.64]}, "log10_rate_constant_per_s": {"rev-vdW-DF2": [4.6, 7.0, 8.7], "r²SCAN+rVV10": [4.1, 6.6, 8.4], "optB88-vdW": [4.7, 7.1, 8.8], "range": [0.6, 0.5, 0.4]}, "unbound_at_this_structure_or_too_weakly_bound_for_a_rate_in": ["RPBE"]}, "in_rev-vdW-DF2": {"bonded": "C to 1 Mo; N to 1 Mo and 1 Si", "bonds_to_the_slab_Å": {"C5–Mo(s)": [2.28], "N10–Si(s)": [1.81], "N10–Mo(s)": [2.27]}, "own_bonds_Å": {"C1–C5": 1.52, "C5–C6": 1.52, "C5–N10": 1.43}, "bader_charge_e": -0.84, "bader_charges_e": {"C1": 0.03, "C5": 0.18, "C6": 0.02, "N10": -1.45}, "work_function_eV": {"clean": 4.7, "with_it": 4.35}, "d_band_centre_of_the_bonded_atoms_when_clean_eV": -0.28, "largest_move_of_a_slab_atom_Å": 0.25, "wavenumbers_cm-1": "74 130 175 235 262 277 291 350 413 473 616 717 800 919 972 985 1051 1115 1228 1295 1341 1360 1405 1417 1433 1440 2889 2897 2951 2975 2998 3016 3289", "poses_and_their_eV_above_it_on_the_structures_mesh": [["C to 1 Mo; N to 1 Mo and 1 Si", 0.0], ["N to 1 Mo", 0.03]], "structure_Å": "C1 0.00 0.00 2.64; H2 0.53 0.08 3.61; H3 0.45 -0.83 2.08; H4 -1.05 -0.26 2.84; C5 0.09 1.32 1.90; C6 -0.35 2.48 2.78; H7 -0.18 3.45 2.31; H8 0.21 2.45 3.74; H9 -1.42 2.39 3.02; N10 1.34 1.56 1.26; H11 1.70 2.52 1.35; Mo(s) -0.26 1.49 -0.35; Si(s) 2.21 0.53 0.05"}, "run_times": ["a search for a fragment's poses with the learned potential PET-MAD (83 atoms): 511 s on 16 vCPUs (AMD EPYC).", "relaxations with a learned potential, and not DFT (83 atoms): 16 s on one shared H100.", "rev-vdW-DF2 relaxation of a slab, 6 runs (72 to 83 atoms): 31 to 315 s each on 16 vCPUs (AMD EPYC, Intel Xeon).", "rev-vdW-DF2 single point on a slab, with a search for lower electronic states, 4 runs (72 to 83 atoms): 15 to 338 s each on 16 vCPUs (AMD EPYC).", "r²SCAN+rVV10 single point on a slab, with a search for lower electronic states, 2 runs (72 to 83 atoms): 108 to 193 s each on 16 vCPUs (AMD EPYC).", "optB88-vdW single point on a slab, with a search for lower electronic states, 2 runs (72 to 83 atoms): 43 to 92 s each on 16 vCPUs (AMD EPYC, Intel Xeon).", "RPBE single point on a slab, with a search for lower electronic states, 2 runs (72 to 83 atoms): 35 to 188 s each on 16 vCPUs (AMD EPYC, Intel Xeon).", "rev-vdW-DF2 force constants of an adsorbate by finite differences in the DFT code, 2 runs (83 atoms): 545 to 1,053 s each on 16 vCPUs (AMD EPYC, Intel Xeon)."]}